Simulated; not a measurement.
{"material": "amorphous SiO₂/largely crystalline HfO₂ with an oxide layer of 75% Ho and 25% Ce", "family": "dipole layers between amorphous silica and largely crystalline hafnia", "design": {"dopant": "Ho", "codopant": "Ce", "share": 25}, "added_cations_1e14_per_cm2": {"Ce": 1.81, "Ho": 5.44}, "method": "Learned potentials made this structure. NEP89 quenched the two films, and PET-MAD relaxed them, and then, with every mass set to 25 u, melted the middle of the stack at 5000 K, held it at 3200 K for 4.5 ps, cooled it to 1400 K in 9 ps and then to 100 K, and relaxed it. r²SCAN in our DFT code at 500 eV (PAW, Γ point, dipole correction) then relaxed it for up to 12 steps, towards 0.12 eV/Å. Atoms tagged 0 stayed where the potentials put them, and those tagged 2 moved as one body. The undoped stacks' and crystalline oxides' values were calculated beforehand in our DFT code, with the same PAW files. A threshold shift is the vacuum step of a blank, which is the same stack with a layer of HfO₂, less this stack's. The learned potential is poor for open 4f shells, so it melted Y in place of Ho, and only the DFT relaxation tells the two apart. There Ho is trivalent, with its 4f electrons held in the core, so their levels are left out of the gap.", "check_against_measurements": "This method missed its check: for six elements, differences between mean shifts were 0.32 V off, where 0.25 was allowed and predicting no change gives 0.44. That supports a large change's direction, and not its size. The other quantities are unchecked. No measured shift was compared for Ce. No measured shift was compared for Ho.", "limits": "There is no silicon channel, gate metal or fixed charge, and the layer was put at the interface by hand. The potentials have no explicit long-range electrostatics. PET-MAD's energies favour large dipoles more than r²SCAN's do, so it probably exaggerates differences between layers. The slab's free faces can set its gap. The melt's height is fixed by an assumed volume for each oxide, which the added thickness mostly repeats.", "note": "This is one small glass. Its step scatters from glass to glass by 0.6 to 1.2 V, depending on the layer, so only the mean of many is a prediction. A state's shares are as our DFT code divides it among the atoms, and another division would give other shares.", "caution": "Some of these results are doubtful; see the notes after them.", "zero_of_the_shifts": "The blank only adds HfO₂ to HfO₂, which should shift nothing, yet its vacuum step lies 0.26 ± 0.05 V from that of the stack with no layer, for an unknown cause. So the zero of these shifts is unsure by about that much, and those from the blank were mostly more negative than the measured ones.", "threshold_shift_of_all_cells_V": {"mean": -0.411, "standard_error": 0.067, "cells": 126, "mean_from_the_stack_with_no_layer": -0.133}, "r2SCAN": {"vacuum_step_hafnia_less_silica_eV": -1.004, "slab_gap_eV": 1.297, "highest_filled_state_shares": {"Si": 0.0, "O": 0.96, "Hf": 0.04, "Ho": 0.0, "Ce": 0.0}, "lowest_empty_state_shares": {"Si": 0.0, "O": 0.03, "Hf": 0.0, "Ho": 0.0, "Ce": 0.96}, "threshold_shift_V": -0.862, "largest_force_left_eV_per_angstrom": 0.114, "dopants": {"Ce": {"effective_coordination_number": 5.61, "oxygen_bond_angstrom": 2.28, "share_of_its_oxygens_on_Si": 0.54, "share_of_its_oxygens_on_Hf": 0.69}, "Ho": {"effective_coordination_number": 5.16, "oxygen_bond_angstrom": 2.235, "share_of_its_oxygens_on_Si": 0.36, "share_of_its_oxygens_on_Hf": 0.68}}, "Si_O_Si_bridges": 41, "oxygens_on_one_Si": 14, "O_O_bonds": 0}, "structure_from_the_learned_potentials": {"cell_angstrom": [10.5, 10.5, 29.0], "elements": "Si O O O O Si O Si O O O O O O O O Si O O O O Si Si O Si Si Si Si O O O O O O O O O Si O O O Si Si O O O Si O Si Si Si Si O O Si O O O O O O O Si Si O O Si Si O Si O O O O O O O Hf O O O O O O Hf Hf Hf Hf Hf Hf Hf O O Hf Hf Hf Hf Hf Hf Hf Hf Hf Hf O O O O O Hf O O O Hf O O Hf O O O O O O O O O O O O O Hf O O Hf O O O O O Hf O O O O O O O O Ho Ho O O O Ce O Ho Ho Ho O Ho O O O O O Ce", "tags": "000001100110010111111111100010001000000110111110011101001001010011111110221112121112121112222121111112212212211121221112221222122211222211122112111111111111111111111", "positions_angstrom": [[9.438, 1.567, 7.24], [3.667, 6.087, 7.399], [10.252, 8.343, 5.619], [7.912, 2.169, 7.392], [0.241, 3.894, 8.521], [10.03, 7.905, 12.277], [0.319, 3.981, 15.718], [0.986, 3.529, 7.147], [6.335, 0.138, 7.154], [6.168, 6.267, 12.08], [4.876, 0.119, 11.258], [3.45, 8.221, 8.922], [4.907, 9.695, 5.262], [1.427, 2.171, 10.578], [9.073, 8.654, 8.118], [3.286, 2.718, 12.294], [1.71, 5.842, 11.69], [7.349, 0.281, 10.675], [8.075, 4.116, 12.725], [5.232, 3.874, 13.756], [3.122, 9.95, 13.094], [6.445, 6.264, 10.48], [9.784, 5.109, 16.434], [1.353, 5.832, 10.078], [10.478, 5.169, 9.499], [6.342, 1.71, 7.509], [2.511, 9.424, 8.332], [1.383, 8.343, 5.823], [10.249, 9.24, 13.144], [2.467, 2.821, 7.27], [5.47, 8.047, 7.203], [5.261, 2.635, 6.693], [7.16, 4.81, 10.223], [9.355, 0.16, 6.459], [1.267, 4.969, 6.473], [10.402, 2.577, 6.384], [9.43, 6.233, 8.859], [3.481, 10.419, 5.674], [10.253, 1.352, 8.634], [1.75, 10.292, 9.46], [5.23, 6.413, 9.421], [2.72, 5.62, 6.153], [4.831, 2.677, 12.75], [9.697, 4.724, 10.838], [5.791, 1.683, 9.054], [5.736, 9.366, 13.589], [1.685, 2.804, 12.063], [7.583, 8.795, 5.874], [6.082, 9.27, 6.339], [5.938, 1.13, 10.557], [4.639, 10.331, 12.877], [8.929, 7.669, 9.4], [2.229, 6.995, 5.389], [10.055, 0.386, 10.931], [9.071, 9.065, 6.53], [2.196, 9.582, 5.104], [1.956, 9.524, 15.763], [1.453, 8.596, 7.429], [3.56, 4.339, 5.486], [7.441, 7.481, 10.004], [3.37, 10.364, 7.314], [9.821, 8.148, 10.678], [4.518, 7.212, 8.211], [3.714, 2.834, 6.173], [8.498, 2.532, 10.598], [0.682, 6.826, 12.491], [8.637, 1.076, 11.265], [8.267, 4.038, 11.105], [4.962, 1.313, 13.649], [0.668, 0.924, 9.876], [5.829, 2.491, 11.481], [3.457, 1.497, 5.243], [0.336, 9.78, 21.87], [3.84, 2.006, 22.078], [3.73, 7.09, 15.823], [7.468, 9.898, 18.506], [5.214, 0.59, 19.785], [7.339, 0.534, 23.458], [5.944, 2.946, 20.172], [7.334, 9.779, 21.871], [9.228, 4.323, 17.805], [9.443, 0.71, 15.356], [0.828, 1.998, 17.844], [5.586, 6.94, 23.889], [7.397, 4.087, 18.96], [3.838, 0.532, 23.457], [7.794, 0.517, 16.719], [7.306, 0.979, 19.893], [4.663, 5.84, 17.363], [2.087, 8.371, 22.354], [9.088, 3.124, 22.374], [9.085, 4.498, 23.843], [2.088, 1.684, 23.894], [7.148, 7.914, 19.206], [5.587, 8.37, 22.354], [0.063, 9.653, 19.808], [0.219, 3.209, 19.23], [7.519, 5.892, 13.69], [2.196, 0.393, 17.281], [3.984, 2.316, 19.548], [3.815, 9.496, 19.658], [7.336, 5.79, 23.468], [3.836, 5.791, 23.468], [5.522, 8.362, 20.234], [9.086, 6.939, 23.889], [5.586, 9.745, 23.821], [9.391, 0.724, 19.917], [2.085, 4.498, 23.843], [5.588, 3.122, 22.375], [7.481, 1.992, 18.204], [8.919, 3.291, 20.2], [2.624, 0.636, 19.447], [0.336, 5.79, 23.467], [2.104, 3.163, 20.277], [3.835, 4.53, 21.889], [0.338, 0.534, 23.457], [1.348, 4.357, 12.26], [1.344, 4.589, 18.312], [8.647, 5.104, 15.231], [0.336, 4.532, 21.887], [5.587, 4.498, 23.842], [7.337, 4.532, 21.888], [2.035, 8.544, 20.266], [0.337, 2.009, 22.078], [9.09, 9.743, 23.822], [2.086, 6.94, 23.887], [3.73, 9.511, 17.652], [3.837, 7.254, 22.072], [0.336, 7.253, 22.07], [9.087, 8.369, 22.354], [5.782, 0.584, 16.364], [7.494, 2.328, 15.507], [2.089, 3.122, 22.374], [9.088, 1.682, 23.896], [7.337, 7.253, 22.071], [7.339, 2.008, 22.08], [3.64, 2.158, 17.578], [5.972, 7.443, 17.589], [2.021, 3.398, 16.645], [5.59, 1.683, 23.896], [2.088, 9.745, 23.822], [6.16, 4.305, 17.257], [9.098, 8.35, 20.134], [3.832, 9.779, 21.869], [7.536, 9.258, 15.765], [0.724, 2.04, 13.121], [4.147, 4.44, 18.914], [1.332, 0.057, 14.046], [4.231, 5.899, 13.944], [2.132, 1.678, 15.596], [3.633, 4.474, 15.982], [8.598, 7.426, 12.985], [9.277, 2.652, 14.391], [7.345, 5.971, 19.36], [5.32, 8.801, 15.937], [8.044, 9.591, 13.767], [1.806, 7.725, 16.945], [0.763, 9.549, 17.978], [2.682, 5.472, 19.964], [3.181, 6.211, 12.128], [0.034, 6.504, 16.622], [3.244, 6.829, 18.432], [6.11, 6.588, 14.802], [8.41, 1.11, 12.862], [5.382, 2.646, 15.972]]}, "structure_after_r2SCAN": {"cell_angstrom": [10.5, 10.5, 29.0], "elements": "Si O O O O Si O Si O O O O O O O O Si O O O O Si Si O Si Si Si Si O O O O O O O O O Si O O O Si Si O O O Si O Si Si Si Si O O Si O O O O O O O Si Si O O Si Si O Si O O O O O O O Hf O O O O O O Hf Hf Hf Hf Hf Hf Hf O O Hf Hf Hf Hf Hf Hf Hf Hf Hf Hf O O O O O Hf O O O Hf O O Hf O O O O O O O O O O O O O Hf O O Hf O O O O O Hf O O O O O O O O Ho Ho O O O Ce O Ho Ho Ho O Ho O O O O O Ce", "tags": "000001100110010111111111100010001000000110111110011101001001010011111110221112121112121112222121111112212212211121221112221222122211222211122112111111111111111111111", "positions_angstrom": [[9.438, 1.567, 7.24], [3.667, 6.087, 7.399], [10.252, 8.343, 5.619], [7.912, 2.169, 7.392], [0.241, 3.894, 8.521], [10.072, 7.864, 12.244], [0.347, 3.878, 15.577], [0.986, 3.529, 7.147], [6.335, 0.138, 7.154], [6.194, 6.211, 12.052], [4.964, 0.029, 11.184], [3.45, 8.221, 8.922], [4.907, 9.695, 5.262], [1.443, 2.193, 10.511], [9.073, 8.654, 8.118], [3.311, 2.593, 12.238], [1.777, 5.844, 11.633], [7.414, 0.275, 10.508], [8.078, 4.072, 12.688], [5.238, 3.78, 13.682], [3.245, 9.814, 13.02], [6.464, 6.24, 10.45], [9.822, 4.992, 16.328], [1.379, 5.827, 10.035], [10.489, 5.175, 9.489], [6.342, 1.71, 7.509], [2.511, 9.424, 8.332], [1.383, 8.343, 5.823], [10.318, 9.208, 13.087], [2.467, 2.821, 7.27], [5.47, 8.047, 7.203], [5.261, 2.635, 6.693], [7.19, 4.79, 10.179], [9.355, 0.16, 6.459], [1.267, 4.969, 6.473], [10.402, 2.577, 6.384], [9.43, 6.233, 8.859], [3.481, 10.419, 5.674], [10.253, 1.352, 8.634], [1.77, 10.292, 9.465], [5.244, 6.4, 9.403], [2.72, 5.62, 6.153], [4.858, 2.579, 12.682], [9.727, 4.732, 10.845], [5.753, 1.688, 9.025], [5.872, 9.282, 13.504], [1.721, 2.789, 12.0], [7.583, 8.795, 5.874], [6.082, 9.27, 6.339], [5.978, 1.083, 10.488], [4.755, 10.221, 12.8], [8.932, 7.667, 9.394], [2.229, 6.995, 5.389], [10.096, 0.371, 10.918], [9.071, 9.065, 6.53], [2.196, 9.582, 5.104], [1.94, 9.418, 15.569], [1.453, 8.596, 7.429], [3.56, 4.339, 5.486], [7.448, 7.474, 10.001], [3.37, 10.364, 7.314], [9.841, 8.137, 10.658], [4.518, 7.212, 8.211], [3.714, 2.834, 6.173], [8.561, 2.526, 10.572], [0.719, 6.781, 12.453], [8.66, 1.049, 11.196], [8.296, 4.026, 11.072], [5.022, 1.214, 13.569], [0.685, 0.925, 9.854], [5.874, 2.427, 11.431], [3.457, 1.497, 5.243], [0.321, 9.656, 21.672], [3.826, 1.882, 21.88], [3.726, 6.998, 15.663], [7.451, 9.794, 18.381], [5.221, 0.465, 19.624], [7.324, 0.409, 23.261], [5.927, 2.844, 19.991], [7.32, 9.655, 21.674], [9.253, 4.15, 17.655], [9.4, 0.585, 15.225], [0.848, 1.856, 17.658], [5.572, 6.816, 23.692], [7.397, 3.981, 18.823], [3.824, 0.408, 23.259], [7.786, 0.386, 16.624], [7.291, 0.895, 19.758], [4.651, 5.748, 17.198], [2.072, 8.247, 22.156], [9.073, 3.0, 22.176], [9.071, 4.374, 23.645], [2.074, 1.559, 23.696], [7.152, 7.805, 19.046], [5.573, 8.246, 22.156], [0.076, 9.528, 19.614], [0.194, 3.014, 19.068], [7.545, 5.856, 13.645], [2.205, 0.262, 17.087], [3.971, 2.176, 19.386], [3.818, 9.35, 19.464], [7.322, 5.666, 23.271], [3.822, 5.666, 23.27], [5.503, 8.21, 20.048], [9.072, 6.815, 23.691], [5.571, 9.62, 23.623], [9.422, 0.621, 19.652], [2.07, 4.374, 23.645], [5.574, 2.998, 22.177], [7.428, 1.891, 18.04], [8.88, 3.118, 20.028], [2.64, 0.5, 19.247], [0.322, 5.665, 23.269], [2.093, 3.011, 20.085], [3.82, 4.406, 21.691], [0.323, 0.409, 23.259], [1.466, 4.35, 12.218], [1.34, 4.421, 18.154], [8.674, 5.012, 15.142], [0.321, 4.407, 21.69], [5.572, 4.374, 23.645], [7.323, 4.408, 21.69], [2.031, 8.427, 20.071], [0.323, 1.884, 21.881], [9.075, 9.619, 23.624], [2.071, 6.815, 23.69], [3.739, 9.368, 17.448], [3.823, 7.13, 21.874], [0.322, 7.129, 21.873], [9.073, 8.245, 22.156], [5.8, 0.456, 16.196], [7.521, 2.257, 15.413], [2.074, 2.998, 22.176], [9.074, 1.558, 23.698], [7.322, 7.129, 21.873], [7.324, 1.884, 21.882], [3.669, 2.036, 17.402], [5.949, 7.339, 17.454], [2.054, 3.284, 16.513], [5.575, 1.559, 23.698], [2.074, 9.621, 23.625], [6.156, 4.216, 17.117], [9.102, 8.245, 19.948], [3.818, 9.654, 21.671], [7.572, 9.104, 15.709], [0.739, 2.02, 13.038], [4.123, 4.309, 18.735], [1.45, -0.003, 13.864], [4.246, 5.789, 13.854], [2.145, 1.572, 15.425], [3.642, 4.376, 15.824], [8.645, 7.393, 12.966], [9.292, 2.559, 14.303], [7.455, 5.876, 19.129], [5.359, 8.675, 15.802], [8.154, 9.543, 13.755], [1.832, 7.629, 16.768], [0.792, 9.401, 17.791], [2.653, 5.322, 19.768], [3.242, 6.248, 12.047], [0.063, 6.387, 16.526], [3.22, 6.702, 18.26], [6.099, 6.45, 14.77], [8.382, 1.038, 12.782], [5.421, 2.546, 15.861]]}, "notes_on_the_results": {"known_limit": "Where our DFT code holds a lanthanide's 4f shell in the core, it uses pslibrary's PAW files with an added f projector. That projector was set by agreement with VASP, so a repeat in VASP isn't wholly independent. "}, "run_times": ["melt and quench of 2 cells with the learned potential PET-MAD, 64 runs (165 atoms): 2,097 to 5,542 s each on 4 vCPUs (AMD EPYC, Intel Xeon).", "r²SCAN relaxation in our DFT code, 128 runs (165 atoms): 341 to 6,477 s each on 16 vCPUs (AMD EPYC, Intel Xeon).", "HSE06 single point in our DFT code, 4 runs (165 atoms): 601 to 777 s each on 16 vCPUs (AMD EPYC)."]}